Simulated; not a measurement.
{"formula": "HoIr2", "space_group": "Fd-3m", "property": "relaxed structure and ground state", "method": {"name": "BLYP", "program": "our DFT code", "in_general": "The crystal is relaxed with density functional theory in our DFT code, a plane-wave PAW code, using BLYP, a GGA functional, with spin. DFT starts from a learned potential's guess (PET-MAD or PET-OMat) where that lies near the starting structure, and from the starting structure too where the guess goes far. A few collinear magnetic orders are tried wherever a moment survives, and the relaxation keeps the starting symmetry unless such an order lowers it. All this is at 0 K, for perfectly ordered crystals, without zero-point energy, spin–orbit coupling, a Hubbard U or long-range dispersion forces.", "caveats": ["Holding 4f in the core can leave false steps in formation energy against La and Lu, which keep it in the valence. We haven't measured them in BLYP. A frozen 4f shell overstates the lanthanides' contraction. In our r²SCAN tests against measured cells, insulators' volumes were typically 2% too large with Pr or Nd and 1 to 2% too small with Dy to Tm, against 0.5% too large with Y, La or Lu.", "Our PAW files hold the 4f electrons of Ho in the core, as those of a trivalent ion, so its 4f moments and levels are left out unless a method treats that shell by name."]}, "notes": ["Ho is calculated as trivalent, with its 4f electrons held in the core, so their moment and levels are left out. Its PAW file is pslibrary's, regenerated by Quantum ESPRESSO 7.5's atomic code with an added f projector that was set by agreement with VASP.", "Holding 4f in the core can leave false steps in formation energy against La and Lu, which keep it in the valence. We haven't measured them in BLYP. A frozen 4f shell overstates the lanthanides' contraction. In our r²SCAN tests against measured cells, insulators' volumes were typically 2% too large with Pr or Nd and 1 to 2% too small with Dy to Tm, against 0.5% too large with Y, La or Lu."], "structure": {"origin_choice": 2, "cell": {"a": 7.672}, "sites": [["Ho", "8a", 0.125, 0.125, 0.125], ["Ir", "16d", 0.5, 0.5, 0.5]], "relaxed_in": "BLYP", "starting_structure": "a measured one from the Crystallography Open Database", "before_relaxation": {"space_group": "Fd-3m", "origin_choice": 2, "cell": {"a": 7.503}, "sites": [["Ho", "8a", 0.125, 0.125, 0.125], ["Ir", "16d", 0.5, 0.5, 0.5]]}}, "values": {"volume_Å3_per_atom": 18.82, "density_g_per_cm3": 16.16, "formation_energy_eV_per_atom": -0.911, "band_gap_eV": 0.0, "magnetic_order_without_4f_moments": "none"}, "measured": ["Measured at an unlisted temperature: a = 7.503 Å (Felcher and Koehler, Physical Review 131, 1518, 1963; COD 1523599). The relaxed volume is 6.9% larger."], "notes_on_the_results": {"notes": ["Relaxed HoIr₂: space group Fd-3m, 6 atoms in the primitive cell, 18.82 Å³ per atom, 16.16 g/cm³", "Neighbours: Ho has 12 Ir at 3.18 Å and 4 Ho at 3.32 Å. Ir has 6 Ir at 2.71 Å and 6 Ho at 3.18 Å [icosahedron].", "Formation energy: −0.911 eV per atom, from hcp Ho (space group P6_3/mmc) and fcc Ir (space group Fm-3m).", "Magnetism: no moments. No lower state came from starting with parallel spins. Ho's 4f moment is left out, since its 4f electrons are held in the core.", "Band gap (BLYP): none, so it is a metal. The density of states at the Fermi level, averaged over about 0.1 eV, is 0.54 per eV per atom."]}, "run_times": {"this_calculation": ["Our DFT code, BLYP single point, 5 runs (6 atoms): from 4 s (7×7×7 k-mesh, light settings) to 9 s (7×7×7 k-mesh, spin-polarised, light settings) on 4 vCPUs (Intel Xeon), summing to 30 s.", "Our DFT code, BLYP relaxation (6 atoms, 7×7×7 k-mesh, 6 steps): 23 s on 4 vCPUs (Intel Xeon).", "Our DFT code, BLYP single point with band energies (6 atoms, 432 k-points, bands at 72 k-points): 9 s on 4 vCPUs (Intel Xeon).", "Together these used 4.1 vCPU-minutes."]}}